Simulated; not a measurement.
{"material": "amorphous Si₉₁B₉ oxynitride with 36% N", "family": "silicate glasses and oxynitrides", "design": {"base": "Si", "second": "B", "second_percent": 9, "third": null, "third_percent": 0, "fourth": null, "fourth_percent": 0, "nitrogen": 36}, "nominal_atomic_percent": {"B": 3.39, "N": 22.45, "O": 39.91, "Si": 34.25}, "method": "One cell of this glass, which learned potentials quenched from the melt and DFT then relaxed. One cell's values scatter about the glass's. Springs kept the hot anions from pairing. So fast a quench leaves more disorder than a real glass has, and the composition may really crystallise or unmix. VASP then calculated the cells in r²SCAN+rVV10 at one k-point, without spin. A cell counts as relaxed if no force is over 0.15 eV/Å. A learned potential proposes how the ions follow a strain or a field, and directions in which it slides are pinned. That can leave one cell's modulus a fifth too high. The moduli are Voigt's averages, an upper bound. Neighbours are counted within 1.32 times the cation's usual distance to its three nearest anions, and their means are over the cations. The mean bond length averages each kind of bond's median. The formation energy is from the elements' crystals and molecules, whose runs had their own cutoff and k-meshes, with no correction. The electrons' responses are plain r²SCAN's. The spectrum is of independent electrons on a finer mesh, with the empty bands raised by HSE06's shift. Tauc's line is fitted where α is 30,000 to 200,000 per cm, and no gap is given where it ends well below the cells' lowest transitions. The index is at 633 nm, from ε∞ in a finite field, with that spectrum's dispersion.", "check_against_measurements": {"summary": "Against measurements on dense films and bulk glasses of oxides and oxynitrides, this method's mean error, and its root-mean-square error in a change, were: density 1% low and 5% (45 cases); Young's modulus 18% low and 21% (29 cases); index 1% high and 3% (34 cases); dielectric constant κ 3% low and 37% (76 cases); Tauc gap 13% low and 23% (31 cases, and 1 with no value). Over amorphous materials of all sorts, they were 1% high and 2% for 50 bond lengths, and 1% high and 13% for 53 coordination numbers. No formation energy or thermal conductivity was compared.", "properties": {"density": {"bar": "met", "least_change_taken_as_resolved": "12%"}, "Young's modulus": {"bar": "missed, with an error in a change of 21% (23% among films), against a bar of 11% and 64% for predicting no change", "least_change_taken_as_resolved": "26%"}, "refractive index": {"bar": "missed, with an error in a change of 4.1% among films, against a bar of 3.5% and 19% for predicting no change", "least_change_taken_as_resolved": "7%"}, "dielectric constant κ": {"bar": "missed, with an error in a change of 37% (45% among films), against a bar of 15% and 90% for predicting no change", "least_change_taken_as_resolved": "57%"}, "Tauc gap": {"bar": "missed, with an error in a change of 23%, against a bar of 9% and 39% for predicting no change", "least_change_taken_as_resolved": "26%"}, "mean bond length": {"bar": "missed, with an error in a change of 2.7% among films, against a bar of 2% and 22% for predicting no change", "least_change_taken_as_resolved": "4%"}, "mean coordination number": {"bar": "missed, with an error in a change of 13% (15% among films), against a bar of 10% and 69% for predicting no change", "least_change_taken_as_resolved": "17%"}}}, "caution": "Some of these results are doubtful; see the notes after them.", "atoms_in_the_cell": {"B": 3, "N": 23, "O": 42, "Si": 36}, "density_g_per_cm3": 2.192, "youngs_modulus_gpa": 97.493, "mean_coordination": 3.897, "mean_bond_length_angstrom": 1.662, "formation_energy_ev_per_atom": -2.15, "static_dielectric_constant": 4.333, "refractive_index": 1.572, "tauc_gap_ev": 6.137, "bulk_modulus_gpa": 58.215, "shear_modulus_gpa": 39.927, "electronic_dielectric_constant": 2.431, "hse06_gap_between_levels_at_gamma_ev": 4.498, "failures": [], "structure_from_the_learned_potential": {"cubic_cell_side_angstrom": 11.553, "positions_angstrom": {"B": [[3.626, 5.981, 7.794], [8.927, 2.329, 2.076], [1.425, 3.161, 5.424]], "N": [[5.016, 8.226, 6.043], [3.779, 6.031, 2.098], [5.454, 4.284, 1.885], [6.897, 1.031, 4.702], [7.213, 6.334, 6.269], [3.128, 4.892, 8.642], [9.328, 1.868, 3.383], [2.872, 2.114, 1.915], [1.257, 2.573, 8.843], [3.669, 4.024, 4.088], [7.259, 11.452, 2.149], [9.255, 7.575, 8.187], [10.423, 1.368, 9.947], [1.922, 3.961, 6.423], [5.55, 1.953, 0.454], [10.166, 7.433, 2.553], [3.991, 2.346, 9.055], [4.174, 5.717, 6.465], [10.17, 11.232, 1.941], [1.322, 2.484, 4.326], [7.64, 9.169, 6.826], [5.862, 5.804, 4.281], [3.705, 3.995, 11.315]], "O": [[0.476, 5.173, 8.609], [2.258, 6.435, 4.117], [3.482, 7.284, 8.145], [7.205, 4.22, 11.494], [9.425, 2.437, 0.837], [11.037, 3.835, 10.726], [6.481, 9.789, 4.329], [7.384, 6.614, 10.048], [8.233, 0.225, 6.934], [8.548, 11.455, 11.279], [10.346, 3.343, 8.176], [3.549, 0.827, 6.905], [10.311, 10.205, 6.624], [9.442, 5.361, 9.596], [11.388, 6.622, 4.816], [8.853, 10.844, 4.25], [8.831, 5.634, 4.042], [1.584, 4.422, 2.446], [8.561, 9.221, 1.122], [5.689, 4.56, 9.386], [3.401, 9.79, 7.523], [9.643, 7.422, 11.125], [1.337, 11.227, 1.24], [5.328, 6.157, 11.384], [9.235, 7.79, 5.35], [2.233, 0.079, 8.959], [7.495, 3.668, 4.884], [0.357, 1.956, 0.701], [6.143, 1.619, 7.487], [11.11, 1.068, 7.198], [10.99, 10.614, 10.937], [0.887, 8.651, 3.699], [5.735, 10.921, 6.472], [4.54, 3.143, 6.437], [11.369, 8.957, 1.113], [11.211, 0.167, 4.619], [1.342, 10.941, 6.47], [2.734, 1.414, 11.157], [7.599, 2.851, 2.288], [9.211, 10.529, 8.929], [2.065, 8.064, 6.063], [1.22, 6.9, 1.724]], "Si": [[6.772, 0.622, 6.388], [10.661, 2.402, 11.328], [7.755, 2.324, 4.027], [9.728, 11.356, 10.187], [4.459, 5.201, 0.784], [9.865, 6.887, 4.196], [11.355, 11.355, 6.195], [1.665, 4.156, 8.157], [11.157, 1.983, 8.508], [5.532, 6.593, 5.81], [1.747, 1.236, 0.989], [0.232, 7.971, 2.384], [3.999, 2.435, 0.564], [6.513, 5.382, 10.553], [11.386, 10.65, 0.943], [3.588, 4.247, 5.792], [4.188, 3.982, 9.637], [9.975, 0.242, 3.569], [8.945, 6.899, 9.635], [2.518, 1.59, 9.468], [10.698, 4.504, 9.269], [2.374, 3.186, 3.207], [1.243, 7.469, 4.819], [8.387, 7.6, 6.783], [9.679, 8.11, 1.011], [4.572, 1.95, 7.491], [8.84, 10.314, 7.347], [7.286, 11.086, 3.74], [3.484, 8.329, 6.877], [6.45, 3.207, 1.027], [7.444, 5.321, 4.852], [2.612, 11.171, 7.425], [2.186, 5.916, 2.571], [8.477, 10.876, 1.252], [4.774, 5.05, 3.217], [6.219, 9.483, 5.917]]}}, "structure_relaxed_by_dft": {"cubic_cell_side_angstrom": 11.556, "positions_angstrom": {"B": [[3.633, 5.97, 7.794], [8.954, 2.346, 2.083], [1.394, 3.164, 5.429]], "N": [[5.021, 8.224, 6.057], [3.775, 6.021, 2.098], [5.48, 4.304, 1.883], [6.89, 1.033, 4.694], [7.218, 6.343, 6.268], [3.135, 4.875, 8.634], [9.332, 1.877, 3.391], [2.871, 2.117, 1.913], [1.264, 2.576, 8.837], [3.672, 4.02, 4.082], [7.253, 11.433, 2.15], [9.269, 7.599, 8.193], [10.424, 1.378, 9.949], [1.908, 3.982, 6.412], [5.547, 1.952, 0.483], [10.161, 7.446, 2.558], [4.004, 2.337, 9.073], [4.175, 5.71, 6.461], [10.165, 11.242, 1.944], [1.33, 2.487, 4.329], [7.639, 9.169, 6.838], [5.861, 5.801, 4.286], [3.716, 3.994, 11.326]], "O": [[0.475, 5.182, 8.6], [2.249, 6.432, 4.112], [3.5, 7.274, 8.156], [7.212, 4.22, 11.496], [9.443, 2.461, 0.843], [11.055, 3.846, 10.722], [6.482, 9.786, 4.338], [7.394, 6.616, 10.044], [8.24, 0.223, 6.918], [8.55, 11.471, 11.285], [10.35, 3.346, 8.172], [3.549, 0.819, 6.926], [10.317, 10.198, 6.627], [9.441, 5.363, 9.587], [11.385, 6.631, 4.82], [8.851, 10.854, 4.248], [8.839, 5.632, 4.053], [1.586, 4.421, 2.437], [8.568, 9.227, 1.094], [5.688, 4.57, 9.38], [3.395, 9.784, 7.538], [9.66, 7.424, 11.123], [1.339, 11.227, 1.243], [5.338, 6.155, 11.383], [9.229, 7.8, 5.351], [2.218, 0.077, 8.97], [7.5, 3.672, 4.88], [0.361, 1.949, 0.689], [6.156, 1.628, 7.485], [11.117, 1.066, 7.2], [10.985, 10.62, 10.946], [0.888, 8.656, 3.706], [5.736, 10.928, 6.476], [4.522, 3.128, 6.443], [11.367, 8.967, 1.123], [11.216, 0.169, 4.625], [1.345, 10.94, 6.473], [2.731, 1.419, 11.157], [7.604, 2.847, 2.286], [9.218, 10.55, 8.927], [2.07, 8.044, 6.078], [1.207, 6.905, 1.721]], "Si": [[6.774, 0.627, 6.383], [10.668, 2.414, 11.326], [7.753, 2.325, 4.026], [9.728, 11.372, 10.19], [4.465, 5.207, 0.784], [9.862, 6.896, 4.201], [11.36, 11.35, 6.201], [1.665, 4.16, 8.146], [11.166, 1.985, 8.509], [5.534, 6.589, 5.817], [1.75, 1.233, 0.994], [0.23, 7.977, 2.392], [3.993, 2.429, 0.559], [6.522, 5.383, 10.548], [11.386, 10.659, 0.947], [3.588, 4.24, 5.787], [4.188, 3.98, 9.644], [9.979, 0.25, 3.573], [8.958, 6.907, 9.638], [2.521, 1.59, 9.465], [10.703, 4.513, 9.263], [2.371, 3.183, 3.207], [1.246, 7.468, 4.826], [8.393, 7.606, 6.794], [9.679, 8.111, 1.007], [4.578, 1.944, 7.506], [8.842, 10.314, 7.348], [7.281, 11.082, 3.741], [3.491, 8.325, 6.891], [6.457, 3.208, 1.034], [7.445, 5.325, 4.858], [2.608, 11.166, 7.441], [2.181, 5.919, 2.562], [8.476, 10.878, 1.249], [4.775, 5.046, 3.214], [6.22, 9.485, 5.928]]}}, "notes_on_the_results": {"known_limit": "Over the 6 cells of amorphous Si₉₁B₉ oxynitride with 36% N, 4 of the 20 B atoms have only two neighbours. The learned potential's fast quench often leaves such atoms, so boron's coordination here, and the properties that depend on it, needn't be a real glass's."}, "run_times": ["melt and quench on the learned potential PET-MAD-S 1.6 (with VASP's single points, to correct its pressure), 5 runs (96 to 101 atoms): 5,287 to 7,762 s each on 4 vCPUs (AMD EPYC).", "r²SCAN+rVV10 relaxation in VASP, 6 runs (96 to 104 atoms): 228 to 397 s each on 16 vCPUs (AMD EPYC).", "r²SCAN response to a field in VASP, 4 runs (98 to 104 atoms): 939 to 1,449 s each on 16 vCPUs (AMD EPYC, Intel Xeon).", "r²SCAN+rVV10 force constants in VASP, 4 runs (98 to 104 atoms): 418 to 695 s each on 16 vCPUs (AMD EPYC, Intel Xeon).", "r²SCAN+rVV10 elastic constants in VASP, 6 runs (96 to 104 atoms): 793 to 1,205 s each on 16 vCPUs (AMD EPYC).", "HSE06 levels in VASP, 4 runs (98 to 104 atoms): 84 to 187 s each on 16 vCPUs (AMD EPYC).", "r²SCAN optical spectrum in VASP, 4 runs (98 to 104 atoms): 364 to 649 s each on 16 vCPUs (AMD EPYC).", "melt and quench on the learned potential PET-MAD-S 1.6 (104 atoms): 8,266 s on 4 vCPUs (AMD EPYC)."]}